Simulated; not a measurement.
{"formula": "Ce2ZrS5", "space_group": "Pnma", "property": "electric field gradients and quadrupole couplings", "method": {"name": "r²SCAN", "program": "dft", "known_error": "In our tests on 74 crystals, none a known magnet or with a U, 83 quadrupole couplings lay typically 10% from the measured ones, but small ones can be far off, and in four salts with nearly degenerate d orbitals Fe's Mössbauer splittings were mostly 1.6 to 3 times too large."}, "notes": ["The gradients are for atoms at rest. Vzz is the tensor's principal value of largest size. A coupling is the size of eQVzz/h, for the isotope's tabulated quadrupole moment Q (Stone, IAEA, INDC(NDS)-0833, 2021). A site's number counts its element's sites in the structure's order.", "Spin–orbit coupling is left out, which can move the gradients at and beside Ce. In our tests it moved some heavy elements' by next to nothing, and Bi's in Bi₂Se₃ by over half.", "The gradients are those of the magnetic state, whose order, uneven filling of the orbitals or slight distortion can give a site a gradient or an asymmetry that the structure's symmetry forbids. Where it makes a site's atoms differ, the largest is given. An NQR line leaves out the hyperfine field of that order, which would split it.", "The remaining notes are on the crystal's structure and ground state.", "r²SCAN leaves the 4f electron of trivalent Ce at the Fermi level, which can make an insulator a metal. A partly filled 4f shell has several states in r²SCAN, and a calculation can end in one that is up to 0.1 eV per atom above the lowest.", "Beside the open 4f shell of trivalent Ce, Eu or Yb, the gap in r²SCAN usually opens at the 4f levels, and was 4 to 8 times too narrow in our tests on five oxides.", "r²SCAN can choose the wrong magnetic order, or give one to a crystal that really has none."], "caution": "Some of these results are doubtful; see the notes after them.", "values": {"sites": {"Ce": {"Vzz_1e21_V_per_m2": null}, "Zr": {"Vzz_1e21_V_per_m2": 5.22, "asymmetry": 0.98, "isotope": "91Zr", "quadrupole_coupling_size_MHz": 22.2, "highest_NQR_line_MHz": 5.89}, "S1": {"Vzz_1e21_V_per_m2": 1.2, "asymmetry": 0.95, "Vzz_axis": "along c (towards a neighbouring Zr)", "isotope": "33S", "quadrupole_coupling_size_MHz": 2.01, "highest_NQR_line_MHz": 1.15}, "S2": {"Vzz_1e21_V_per_m2": -0.88, "asymmetry": 0.97, "Vzz_axis": "along a", "isotope": "33S", "quadrupole_coupling_size_MHz": 1.47, "highest_NQR_line_MHz": 0.842}, "S3": {"Vzz_1e21_V_per_m2": -1.77, "asymmetry": 0.78, "Vzz_axis": "at 71° to its shortest bond (to Zr)", "isotope": "33S", "quadrupole_coupling_size_MHz": 2.97, "highest_NQR_line_MHz": 1.63}, "S4": {"Vzz_1e21_V_per_m2": 2.13, "asymmetry": 0.68, "Vzz_axis": "at 82° to its shortest bond (to Zr)", "isotope": "33S", "quadrupole_coupling_size_MHz": 3.57, "highest_NQR_line_MHz": 1.92}}}, "structure": {"cell": {"a": 11.577, "b": 8.107, "c": 7.412}, "sites": [["Ce", "8d", 0.1741, 0, 0.046], ["Zr", "4c", 0.0084, 0.25, 0.5738], ["S", "4c", 0.0037, 0.25, 0.944], ["S", "4c", 0.1882, 0.25, 0.3517], ["S", "4c", 0.2924, 0.25, 0.8306], ["S", "8d", 0.0802, 0.5348, 0.6714]], "relaxed_in": "r²SCAN", "starting_structure": "a calculated one from the Materials Project"}, "ground_state": {"method": "r²SCAN", "program": "dft", "energy_above_hull_meV_per_atom": 0, "magnetic_order": "ferromagnetic", "kind_of_order_is_decided_in_this_method": false}, "notes_on_the_results": {"notes": ["In 10²¹ V/m², Vzz comes out as +6.63 (asymmetry 0.49) at Ce. That isn't given as a value, since the f shell may be partly filled, and this calculation can't be relied on for which of its orbitals are filled.", "By Löwdin's projections, S1's p orbital along the axis of Vzz holds 1.56 electrons, and the two across it 1.56 each on average; S3's p orbital along the axis of Vzz holds 1.57 electrons, and the two across it 1.56 each on average; S4's p orbital along the axis of Vzz holds 1.55 electrons, and the two across it 1.57 each on average. These counts move charge from anions to cations, so they compare only between sites with like neighbours, and to about 0.03 electron. In our tests an imbalance of under 0.2 electron followed the gradient poorly.", "Where the asymmetry is near 1, Vzz's sign and axis say little.", "The remaining notes are on the crystal's structure and ground state.", "The magnetic order is undecided, since the lowest states are too close to rank with confidence."]}, "run_times": {"this_property": ["r²SCAN single point with electric field gradients (32 atoms, 72 k-points, spin-polarised): 12 min on 16 vCPUs (AMD EPYC).", "r²SCAN single point (32 atoms, 72 k-points, spin-polarised): 13 min on 16 vCPUs (AMD EPYC).", "Together these used 6.7 vCPU-hours."]}}